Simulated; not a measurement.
{"series": "Core levels of the products of the adsorption of B2H6 on hydroxylated crystalline oxides", "what_changes": "the oxide", "about": "These values are gathered from the members' own records, and the series may have further members that aren't given here. A pair of members is compared in the methods that have both. The methods disagree on it if two put it in opposite orders, each by more than any stated margin, and it's otherwise too close to tell if one is within that margin. Signs are counted likewise. A percentage is null where the mean size is within the margin. Agreement between methods doesn't show that they're right.", "quantities": [{"quantity": "B 1s binding energy from the clean face's vacuum level, in eV", "methods_and_checks": ["Plane-wave PAW DFT in VASP 6.6.1, as the difference of total energies with and without a core hole, corrected on a surface for the hole's periodic images. Each functional takes the same structure, which r²SCAN+rVV10 in our DFT code relaxed, mostly from a learned potential's proposal. Each element's binding energies are tied to one measured line, so the functionals' agreement on their size shows little, and it's their changes between members that test them. The runs have a frozen core, and on our test molecules r²SCAN's 2p shifts of Al, Si, P and S were on average 6 to 7% larger than all-electron PySCF's, by up to 0.6 eV, and some metals' were off by as large a share or more. A small shift whose initial- and final-state parts nearly cancel can be off by a larger one. A member with unlike atoms of an element gives the sort that its note names. Unless the quantity names an element, that atom can be of another element from one member to the next, as the one that binds comes first. Outside metals each face has its own zero, its vacuum level, so a change of binding energy between faces includes that of their potentials, and spectra wouldn't show it as it stands. Members can differ in their site and coverage, and their own records have the known errors."], "members": [{"member": "hydroxylated wurtzite ZnO(0001), with 5.6 bridging OH per nm²", "note": "1s of B in B2H6, bonded to 3 H, and to O of the surface; its own record has a doubt; its sort is unchecked against measurements", "r²SCAN": 193.6, "HSE06": 193.5, "PBEsol": 193.68}, {"member": "hydroxylated monoclinic ZrO₂(-111), with 4.5 bridging OH per nm²", "note": "1s of B in B2H6, bonded to 3 H, and to O of the surface; its sort is unchecked against measurements", "r²SCAN": 195.17, "HSE06": 195.09, "PBEsol": 195.3}, {"member": "hydroxylated hexagonal La₂O₃(0001), with 10.0 OH per nm²", "note": "1s of B in B2H6, bonded to 3 H, and to O of the surface; its own record has a doubt; its sort is unchecked against measurements. Its energy was slow to settle, as La₂O₃'s is without a hole too.", "r²SCAN": 193.72, "HSE06": 193.62, "PBEsol": 193.85}, {"member": "hydroxylated monoclinic HfO₂(-111), with 2.3 terminal OH and 2.3 bridging OH per nm²", "note": "1s of B in B2H6, bonded to 3 H, and to O of the surface; its sort is unchecked against measurements", "r²SCAN": 195.62, "HSE06": 195.52, "PBEsol": 195.7}], "agreement": {"margin": 0.1, "all methods": {"on_each_member's_sign": {"agree": 4, "disagree": 0}, "on_each_pair's_order": {"agree": 6, "disagree": 0}}, "HSE06 against r²SCAN": {"on_each_member's_sign": {"agree": 4, "disagree": 0}, "on_each_pair's_order": {"agree": 6, "disagree": 0}, "mean_difference": -0.095, "mean_absolute_difference_as_percent_of_the_mean_size": 0.0, "mean_absolute_difference_in_changes_between_members_as_percent_of_their_mean_size": 0.8}, "PBEsol against r²SCAN": {"on_each_member's_sign": {"agree": 4, "disagree": 0}, "on_each_pair's_order": {"agree": 6, "disagree": 0}, "mean_difference": 0.105, "mean_absolute_difference_as_percent_of_the_mean_size": 0.1, "mean_absolute_difference_in_changes_between_members_as_percent_of_their_mean_size": 2.7}}}, {"quantity": "shift from free B2H6's B bonded to 4 H and B, in eV", "methods_and_checks": ["Plane-wave PAW DFT in VASP 6.6.1, as the difference of total energies with and without a core hole, corrected on a surface for the hole's periodic images. Each functional takes the same structure, which r²SCAN+rVV10 in our DFT code relaxed, mostly from a learned potential's proposal. Each element's binding energies are tied to one measured line, so the functionals' agreement on their size shows little, and it's their changes between members that test them. The runs have a frozen core, and on our test molecules r²SCAN's 2p shifts of Al, Si, P and S were on average 6 to 7% larger than all-electron PySCF's, by up to 0.6 eV, and some metals' were off by as large a share or more. A small shift whose initial- and final-state parts nearly cancel can be off by a larger one. A member with unlike atoms of an element gives the sort that its note names. Unless the quantity names an element, that atom can be of another element from one member to the next, as the one that binds comes first. Outside metals each face has its own zero, its vacuum level, so a change of binding energy between faces includes that of their potentials, and spectra wouldn't show it as it stands. Members can differ in their site and coverage, and their own records have the known errors."], "members": [{"member": "hydroxylated wurtzite ZnO(0001), with 5.6 bridging OH per nm²", "note": "1s of B in B2H6, bonded to 3 H, and to O of the surface; counted from free B2H6's B bonded to 4 H and B; its own record has a doubt; its sort is unchecked against measurements", "r²SCAN": -3.21, "HSE06": -3.14, "PBEsol": -3.32}, {"member": "hydroxylated monoclinic ZrO₂(-111), with 4.5 bridging OH per nm²", "note": "1s of B in B2H6, bonded to 3 H, and to O of the surface; counted from free B2H6's B bonded to 4 H and B; its sort is unchecked against measurements", "r²SCAN": -1.63, "HSE06": -1.55, "PBEsol": -1.7}, {"member": "hydroxylated hexagonal La₂O₃(0001), with 10.0 OH per nm²", "note": "1s of B in B2H6, bonded to 3 H, and to O of the surface; counted from free B2H6's B bonded to 4 H and B; its own record has a doubt; its sort is unchecked against measurements. Its energy was slow to settle, as La₂O₃'s is without a hole too.", "r²SCAN": -3.09, "HSE06": -3.03, "PBEsol": -3.15}, {"member": "hydroxylated monoclinic HfO₂(-111), with 2.3 terminal OH and 2.3 bridging OH per nm²", "note": "1s of B in B2H6, bonded to 3 H, and to O of the surface; counted from free B2H6's B bonded to 4 H and B; its sort is unchecked against measurements", "r²SCAN": -1.18, "HSE06": -1.13, "PBEsol": -1.31}], "agreement": {"margin": 0.1, "all methods": {"on_each_member's_sign": {"agree": 4, "disagree": 0}, "on_each_pair's_order": {"agree": 6, "disagree": 0}}, "HSE06 against r²SCAN": {"on_each_member's_sign": {"agree": 4, "disagree": 0}, "on_each_pair's_order": {"agree": 6, "disagree": 0}, "mean_difference": 0.065, "mean_absolute_difference_as_percent_of_the_mean_size": 2.9, "mean_absolute_difference_in_changes_between_members_as_percent_of_their_mean_size": 1.3}, "PBEsol against r²SCAN": {"on_each_member's_sign": {"agree": 4, "disagree": 0}, "on_each_pair's_order": {"agree": 6, "disagree": 0}, "mean_difference": -0.0925, "mean_absolute_difference_as_percent_of_the_mean_size": 4.1, "mean_absolute_difference_in_changes_between_members_as_percent_of_their_mean_size": 3.3}}}, {"quantity": "shift from the substrate's own line, of a surface atom that the species has changed, in eV", "methods_and_checks": ["Plane-wave PAW DFT in VASP 6.6.1, as the difference of total energies with and without a core hole, corrected on a surface for the hole's periodic images. Each functional takes the same structure, which r²SCAN+rVV10 in our DFT code relaxed, mostly from a learned potential's proposal. Each element's binding energies are tied to one measured line, so the functionals' agreement on their size shows little, and it's their changes between members that test them. The runs have a frozen core, and on our test molecules r²SCAN's 2p shifts of Al, Si, P and S were on average 6 to 7% larger than all-electron PySCF's, by up to 0.6 eV, and some metals' were off by as large a share or more. A small shift whose initial- and final-state parts nearly cancel can be off by a larger one. A member with unlike atoms of an element gives the sort that its note names. Unless the quantity names an element, that atom can be of another element from one member to the next, as the one that binds comes first. Outside metals each face has its own zero, its vacuum level, so a change of binding energy between faces includes that of their potentials, and spectra wouldn't show it as it stands. Members can differ in their site and coverage, and their own records have the known errors."], "members": [{"member": "hydroxylated wurtzite ZnO(0001), with 5.6 bridging OH per nm²", "note": "1s of surface O bonded to H and Zn, and to B of the species; its own record has a doubt; its sort is unchecked against measurements. Its polar slab has a field that, by a PBEsol test of one ending, lowers the top's lines against the substrate's own by roughly 0.2 eV, which can be most of a shift.", "r²SCAN": 1.48, "HSE06": 1.57, "PBEsol": 1.28}, {"member": "hydroxylated monoclinic ZrO₂(-111), with 4.5 bridging OH per nm²", "note": "3d5/2 of surface Zr bonded to 6 O, and to B of the species; its sort is unchecked against measurements", "r²SCAN": 0.29, "HSE06": 0.3, "PBEsol": 0.27}, {"member": "hydroxylated hexagonal La₂O₃(0001), with 10.0 OH per nm²", "note": "1s of surface O bonded to 3 La, and to B of the species; its own record has a doubt; its sort is unchecked against measurements. Its energy was slow to settle, as La₂O₃'s is without a hole too.", "r²SCAN": 1.75, "HSE06": 1.78, "PBEsol": 1.62}, {"member": "hydroxylated monoclinic HfO₂(-111), with 2.3 terminal OH and 2.3 bridging OH per nm²", "note": "1s of surface O bonded to H and Hf, and to B of the species; its sort is unchecked against measurements", "r²SCAN": 3.25, "HSE06": 3.24, "PBEsol": 3.07}], "agreement": {"margin": 0.1, "all methods": {"on_each_member's_sign": {"agree": 4, "disagree": 0}, "on_each_pair's_order": {"agree": 6, "disagree": 0}}, "HSE06 against r²SCAN": {"on_each_member's_sign": {"agree": 4, "disagree": 0}, "on_each_pair's_order": {"agree": 6, "disagree": 0}, "mean_difference": 0.03, "mean_absolute_difference_as_percent_of_the_mean_size": 2.1, "mean_absolute_difference_in_changes_between_members_as_percent_of_their_mean_size": 3.5}, "PBEsol against r²SCAN": {"on_each_member's_sign": {"agree": 4, "disagree": 0}, "on_each_pair's_order": {"agree": 6, "disagree": 0}, "mean_difference": -0.133, "mean_absolute_difference_as_percent_of_the_mean_size": 7.8, "mean_absolute_difference_in_changes_between_members_as_percent_of_their_mean_size": 6.4}}}]}